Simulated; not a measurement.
{"step": "CH3O* → HCHO* + H*", "face": "IrSi(011)", "about": "Part of a network of reactions for the thermal atomic layer deposition of IrSi on itself. The slab was cut from the crystal at rev-vdW-DF2's lattice (a = 5.556, b = 3.295, c = 6.265 Å), and is 7.4 Å thick, with its lowest 50% of atoms held and Si outermost. In rev-vdW-DF2 it had the lowest surface energy, by only 1 to 3%, of 38 endings of 9 low-index faces that aren't polar, each in its smallest cell, at chemical potentials midway between those of the film's equilibria with its two neighbouring solids. In rev-vdW-DF2's tests of this slab with Cl, CO and an adatom, a finer k-mesh than the energies' moved an energy of adsorption by up to 0.03 eV (1.6%), and more held layers by 0.07 eV (4.1%), where the percentages are of those energies' mean size.", "method": "Plane-wave PAW DFT in our DFT code. rev-vdW-DF2 made the structures and vibrations, from starts that learned potentials proposed, and r²SCAN+rVV10, optB88-vdW and RPBE are single points on those structures. optB88-vdW is close kin to rev-vdW-DF2, so their agreement shows little, and RPBE has no dispersion, so it binds large fragments too weakly. A star marks what is adsorbed. Each fragment is alone in its cell on a clean face, where a film that grows is crowded and rough. Energies are electronic, with no zero-point energy unless they say so. The slab is Ir48Si48, with its lowest 48 atoms held, in a cell of 1.57 nm² by 25 Å, with a dipole correction. Its k-mesh is 2×2 shifted for structures and 2×2 shifted for energies, which are extrapolated from a Gaussian smearing of 0.2 eV. Each energy had a search for lower electronic states. rev-vdW-DF2's also tested for a magnet, and the other methods have spin only where it found one. Wavenumbers are with the slab held still, so by the reduced mass the stretch of a bond to one of its atoms is too low, by up to about half where that atom is much the lighter. Reactants and products are each at their lowest found, and apart, from runs that aren't among those timed here. Atoms count as bonded within 1.22 times the sum of their covalent radii plus 0.1 Å, and hollows of different stacking aren't told apart.", "search": "The learned potential PET-MAD began 18 scans and 40 guesses with the bonds half made, and refined the lowest, which it also tried at 24 other places. Another learned potential climbed from 32 copies of the lowest tops. DFT tried 2 of the lowest paths, and a lower one may exist. Moves between sites and conformers are taken to be faster than the step. One calculator jumped between all these structures, which is the likely cause of any warning on its trajectory's energy.", "known_errors": ["Against 15 barriers of small molecules on Ru, Rh, Ir and NiAl, derived from measurements (three are those of functionals that match molecular beams, one of them RPBE), the mean absolute error was 0.41 eV (46% of the mean size) in rev-vdW-DF2, 0.50 (55%) in r²SCAN+rVV10, 0.35 (39%) in optB88-vdW and 0.16 (18%) in RPBE. On average rev-vdW-DF2 put the 7 from the gas 0.56 eV (77%) too low, the 5 splittings on the surface 0.29 eV (31%) too low and the 3 recombinations 0.28 eV (22%) too high. In rev-vdW-DF2, 29 differences between them of over 0.2 eV (0.87 on average) were 58% off, and 86% had the right sign. So rev-vdW-DF2 missed our pass mark (0.2 eV and 25%, with differences under 50% off and 85% right in sign). RPBE met it. Trends between faces are barely tested. No measured case had a halogen, a precursor or a large ligand, or was on Mo or a silicide.", "A random 162 steps were searched again on PET-MAD alone, about three times as hard and from another seed. In rev-vdW-DF2 its top was over 0.1 eV lower (about 14% of a typical barrier) in 24, and that much higher in 11. Only 10 of the lower ones were converged saddles that lead to the products, and those were at most 0.5 eV lower.", "As a test of the program alone, VASP made r²SCAN+rVV10 single points on the same structures for 1099 steps of smaller fragments without spin. Its barriers differed from our DFT code's by a mean 0.004 eV (0.6% of their mean size), and by at most 0.03."], "outcome": "The top is a saddle that was converged on DFT's forces, with a negative curvature along its mode. DFT relaxations from its two sides gave the structures before and after it. Those could stop at 0.05 eV/Å, so either may be a shelf and no true minimum.", "top_above_the_reactants_eV": {"rev-vdW-DF2": 1.25, "r²SCAN+rVV10": 1.17, "optB88-vdW": 1.46, "RPBE": 1.51, "range": "0.34 eV, 25% of their mean size (0.29 eV without RPBE)"}, "reaction_energy_eV": {"rev-vdW-DF2": 0.35, "r²SCAN+rVV10": 0.19, "optB88-vdW": 0.5, "RPBE": 0.61, "range": "0.42 eV, 102% of their mean size (0.31 eV without RPBE)", "signs": "agree"}, "rates": {"about": "By transition-state theory, at kT/h over the highest in free energy of the top and the two sides, with no tunnelling, diffusion or count of equivalent paths. Where two fragments meet, a constant is per site, and is to be multiplied by both coverages. The adsorbate's atoms vibrate harmonically on a rigid slab, with imaginary modes and those under 50 cm⁻¹ raised to that, which understates the entropy of what is loosely bound.", "°C": [200, 300, 400], "forward": {"rev-vdW-DF2_zero_point_change_to_the_top_eV": -0.15, "rev-vdW-DF2_prefactor_over_the_top_at_300_°C_per_s": "3.8e+11", "log10_rate_constant_per_s": {"rev-vdW-DF2": [-0.1, 1.9, 3.4], "r²SCAN+rVV10": [0.7, 2.7, 4.0], "optB88-vdW": [-2.3, 0.1, 1.8], "RPBE": [-2.9, -0.3, 1.4], "range": [3.6, 3.0, 2.6], "range_without_RPBE": [3.0, 2.6, 2.2]}}, "backward": {"rev-vdW-DF2_zero_point_change_to_the_top_eV": -0.04, "rev-vdW-DF2_prefactor_over_the_top_at_300_°C_per_s": "7.7e+12", "log10_rate_constant_per_s": {"rev-vdW-DF2": [3.7, 5.3, 6.5], "r²SCAN+rVV10": [2.8, 4.6, 5.9], "optB88-vdW": [3.1, 4.8, 6.0], "RPBE": [3.7, 5.3, 6.5], "range": [0.9, 0.7, 0.6], "range_without_RPBE": [0.9, 0.7, 0.6]}}}, "in_rev-vdW-DF2": {"apart": {"CH3O*": "O to 1 Si", "HCHO*": "C to 1 Ir and 1 Si; O to 1 Si", "H*": "H to 1 Ir"}, "along_the_path": {"before": {"eV_against_the_top_on_the_structures_mesh": -1.26, "parting_C1–H2_Å": 1.1, "bonded": "O to 1 Si"}, "top": {"eV_against_the_top_on_the_structures_mesh": 0.0, "parting_C1–H2_Å": 1.55, "bonded": "C to 1 Ir; H to 1 Ir; O to 1 Si"}, "after": {"eV_against_the_top_on_the_structures_mesh": -0.42, "parting_C1–H2_Å": 2.25, "bonded": "C to 1 Ir and 1 Si; H to 2 Ir; O to 1 Si"}}, "at_the_top": {"bonds_to_the_slab_Å": {"C1–Ir(s)": [2.4], "H2–Ir(s)": [1.72], "O5–Si(s)": [1.69]}, "own_bonds_Å": {"C1–H3": 1.1, "C1–H4": 1.1, "C1–O5": 1.39}, "bader_charge_e": -0.74, "bader_charges_e": {"C1": 0.43, "H2": 0.02, "H3": 0.06, "H4": 0.05, "O5": -1.3}, "work_function_eV": {"clean": 4.95, "with_it": 4.86}, "d_band_centre_of_the_bonded_atoms_when_clean_eV": -2.14, "largest_move_of_a_slab_atom_Å": 0.17, "wavenumbers_cm-1": "931i 142 193 211 422 565 646 769 984 1128 1176 1413 1646 2933 3000", "structure_Å": "C1 0.00 0.00 1.68; H2 0.74 -0.79 0.57; H3 0.84 -0.42 2.25; H4 -0.95 -0.40 2.06; O5 0.08 1.39 1.67; Ir(s) -0.46 -0.48 -0.63; Si(s) -0.27 1.94 0.11"}}, "run_times": ["a search for a fragment's poses with the learned potential PET-MAD (101 atoms): 374 s on 16 vCPUs (Intel Xeon).", "a search for a step's saddles with the learned potential PET-MAD (101 atoms): 825 s on 16 vCPUs (AMD EPYC).", "rev-vdW-DF2 search for a saddle and its ends in our DFT code, with the learned potential PET-MAD choosing the steps (101 atoms): 779 s on 16 vCPUs (AMD EPYC).", "rev-vdW-DF2 relaxation of a slab in our DFT code (96 atoms): 55 s on 16 vCPUs (AMD EPYC).", "rev-vdW-DF2 single point on a slab in our DFT code, with a search for lower electronic states, 3 runs (96 to 101 atoms): 29 to 363 s each on 16 vCPUs (AMD EPYC, Intel Xeon).", "r²SCAN+rVV10 single point on a slab in our DFT code, with a search for lower electronic states, 2 runs (96 to 101 atoms): 116 to 142 s each on 16 vCPUs (AMD EPYC).", "optB88-vdW single point on a slab in our DFT code, with a search for lower electronic states, 2 runs (96 to 101 atoms): 31 to 42 s each on 16 vCPUs (AMD EPYC).", "RPBE single point on a slab in our DFT code, with a search for lower electronic states, 2 runs (96 to 101 atoms): 21 to 44 s each on 16 vCPUs (AMD EPYC, Intel Xeon).", "searches for saddles and their ends with a learned potential, and not DFT (101 atoms): 38 s on one shared H100.", "rev-vdW-DF2 force constants of an adsorbate by finite differences in our DFT code (101 atoms): 588 s on 16 vCPUs (AMD EPYC)."]}